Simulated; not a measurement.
{"formula": "Ag2HgIBr3", "space_group": "Cm", "property": "effective masses", "method": {"name": "r²SCAN+rVV10 without spin–orbit coupling or phonons, as the bare bands' conductivity masses, averaged over each edge's carriers at 300 K", "program": "The DFT code and BoltzTraP2 26.3.1", "known_error": "In our tests against HSE06 with spin–orbit coupling, r²SCAN's mean masses were 8% off for the electrons of 12 semiconductors and 13% off for the holes of nine, which were mostly too light."}, "notes": ["A carrier's mass is the harmonic mean over directions.", "The distance to the next band is the least at one k-point, among the states within 0.1 eV of the edge.", "Spin–orbit coupling on its heavy atoms can change the masses markedly.", "Coordinates of k are in the reciprocal axes of the conventional cell.", "The remaining notes are on the crystal's structure and ground state.", "r²SCAN+rVV10 puts Cu's and Ag's filled d levels too high, so such a compound's gap is typically 1 to 2 eV too narrow, and can close."], "caution": "The crystal's structure or ground state is in some doubt; see the notes after the results.", "structure": {"cell": {"a": 14.117, "b": 4.303, "c": 7.018, "beta": 112.31}, "sites": [["Ag", "2a", 0, 0, 0], ["Ag", "2a", 0.2569, 0, 0.2447], ["Hg", "2a", 0.5274, 0, 0.547], ["I", "2a", 0.3798, 0, 0.7092], ["Br", "2a", 0.1455, 0, 0.8212], ["Br", "2a", 0.6262, 0, 0.3016], ["Br", "2a", 0.882, 0, 0.2272]], "relaxed_in": "r²SCAN+rVV10", "starting_structure": "a calculated one from the Open Quantum Materials Database"}, "values": {"electron_mass_mₑ": 0.32, "electron_masses_by_direction_mₑ": {"at 16° from [10−1]": 0.23, "at 24° from [101]": 0.36, "along b": 0.42}, "electron_density_of_states_mass_mₑ": 0.32, "effective_density_of_conduction_states_at_300_K_per_cm3": 4.5e+18, "conduction_bottom_at": "Γ", "distance_to_the_next_conduction_band_eV": 1.78, "hole_mass_mₑ": 1.5, "hole_masses_by_direction_mₑ": {"at 8° from c": 1.0, "along b": 1.9, "at 8° from the normal to the bc plane": 2.0}, "hole_density_of_states_mass_mₑ": 3.8, "effective_density_of_valence_states_at_300_K_per_cm3": 1.9e+20, "valence_top_at": "near k = (0.37, 0.12, 0.02)", "distance_to_the_next_valence_band_eV": 0.15}, "ground_state": {"method": "r²SCAN+rVV10", "program": "dft", "energy_above_hull_meV_per_atom": 21, "magnetic_order": "none"}, "notes_on_the_results": {"notes": ["The remaining notes are on the crystal's structure and ground state.", "The crystal's relaxation moved far from the starting structure.", "The crystal's relaxation began in space group P1 with 7 atoms in the primitive cell, and ended within 0.03 Å of the higher symmetry of space group Cm."]}, "run_times": {"this_property": ["r²SCAN+rVV10 single point with band energies, 5 runs (7 atoms, 48 k-points): from 13 s (bands at 274 k-points) to 23 s (bands at 320 k-points) on 16 vCPUs, summing to 90 s.", "r²SCAN+rVV10 single point with band energies (7 atoms, 48 k-points, bands at 1 k-point): 12 s on 4 vCPUs (Intel Xeon).", "BoltzTraP2, band interpolation and Boltzmann transport (7 atoms, 4 bands, 673 irreducible k-points): 11 s on 4 vCPUs (Intel Xeon).", "Together these used 26 vCPU-minutes."]}}